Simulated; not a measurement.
{"material": "amorphous Nb₂O₅", "defect": "interstitial Li", "method": "These results are calculated by density functional theory, in the hybrid HSE06 unless a key names another functional. The film is modelled by 6 periodic cells, with no surface, which were chosen from 8 for a low energy and a wide gap. First the learned potential PET-MAD-S 1.6 quenched them from the melt at about 60 K/ps, with springs to keep hot anions from pairing. r²SCAN then aged each by keeping whichever of over 100 local disturbances lowered it, and r²SCAN+rVV10 relaxed it to zero stress. Plain r²SCAN then relaxed its atoms once more. Each site is a random hollow of a cell. The film only relaxes about the defect, and isn't melted or annealed with it, so an impurity that was there during growth may be bonded otherwise. The search can move the defect by a bond or more, and to another place at each charge. Our plane-wave PAW DFT code relaxed each charge at fixed volume and spin, first in r²SCAN (500 eV) from distorted starts and from the neighbouring charges' structures, and then in HSE06 (450 eV) from the best of those, at Γ. Spin–orbit coupling and zero-point motion are left out. Charged cells have Kumagai and Oba's correction, and vertical levels that of Gake et al., both in our own code, with the film's dielectric constants from perturbation theory in r²SCAN, at Γ in one to three of its cells.", "known_error": "In our tests, mostly on vacancies, H and main-group guests in oxides and nitrides, a site's thermodynamic level in HSE06 moved by 0.05 eV in VASP at the same structures (root mean square), by 0.2 in a cell four times as large, and by 0.2 with 60% more starts, which moved a mean of six sites by 0.1. Most hardly moved, and a few by 1 eV or more. Those starts moved HSE06's vertical levels by 0.4 eV, and formation energies in both HSE06 and r²SCAN by 0.2, apart from two sites in Si₃N₄. Where we compared them, HSE06's gaps of such cells lay from about 1.5 eV under measured ones (SiO₂ and AlN) to about 1 over (Nb₂O₅), so whether a level near an edge is in a real film's gap isn't settled.", "check_against_measurements": "In HSE06, eleven vertical levels in amorphous oxides were 0.9 eV from measured absorption, photoemission and detrapping energies (root mean square), which misses our bar of 0.6, though an absorption also has the attraction that these leave out. The error in a change was 1.2 eV, against 2.1 for predicting none. HSE06's thermodynamic levels in two silicate glasses failed against redox potentials in melts: under 80% of pairs were in order, and changes were worse than predicting none. A melt compensates each charge and these cells don't, and the errors follow the defect's charge, by about 1 eV for each unit.", "warnings": ["Some of these results are doubtful; see the notes after them."], "definitions": "A level is the Fermi level at which two relaxed charges are equal in energy, whatever barrier lies between them. A vertical level keeps the atoms of its first charge, and has no attraction between electron and hole. Each method's edges are its own highest filled and lowest empty levels of the same cell with nothing added. They can be tail states, and they and the film's own traps can lie on the miscoordinated atoms that a fast quench leaves. U is the level at which a charge gains an electron less that at which it loses one. It is given only at sites where every carrier is on or beside the defect, and the spin on the Li changes in both steps with no bond between anions made or broken, so its mean needn't be the difference of the mean levels. A carrier counts as spread if under about half of it lies in a sphere of 15 atoms' volume. So small a cell can't hold a shallow, hydrogen-like state. A state with no unpaired electron is spin-restricted. Each method has its own state of each charge, which is the lowest that it found, except that one with a spread carrier has to be 0.7 eV lower to count, and one with a carrier trapped elsewhere 0.5 eV. Charges that weren't tried can be lower, as the film itself can trap further carriers. A bond is any contact within 0.45 Å of the covalent radii's sum that no third atom bridges at over 80°. Formation energies have the Fermi level at the method's own valence edge, and exchange atoms with bcc Li. They leave out what the glass itself gained, where undoing the defect shows a gain. If the Li held all the change, its formal valence would be the charge. An atom's spin or share is that in its Voronoi cell.", "charges_tried": ["+1", "0"], "site": "4 of 6", "place_angstrom": [7.88, 11.02, 3.41], "the_host_cells_atoms_by_number_of_bonds_in_r2scan": {"Nb": {"5": 10, "6": 20}, "O": {"2": 56, "3": 18, "4": 1}}, "structure_before_relaxing_made_from_the_r2scan_host": {"lattice_angstrom": [[11.146, -0.055, -0.08], [-0.055, 11.798, -0.099], [-0.082, -0.099, 11.873]], "positions_angstrom": {"Nb1": [10.47, 2.58, 9.52], "Nb2": [3.68, 3.13, -0.03], "Nb3": [6.65, 0.6, 6.44], "Nb4": [0.26, 9.41, 7.47], "Nb5": [9.34, 5.57, 2.59], "Nb6": [10.39, 7.79, 9.98], "Nb7": [5.37, 7.51, 9.48], "Nb8": [9.34, 8.76, 0.7], "Nb9": [3.93, 10.33, 2.14], "Nb10": [6.55, 10.57, 11.23], "Nb11": [3.1, 10.38, 9.17], "Nb12": [10.72, 11.57, 2.55], "Nb13": [5.12, 1.11, 9.78], "Nb14": [1.64, 2.27, 4.47], "Nb15": [2.14, 8.48, 4.59], "Nb16": [8.11, 5.39, 8.42], "Nb17": [1.86, 1.75, 8.07], "Nb18": [5.87, 4.78, 1.79], "Nb19": [5.63, 8.73, 5.91], "Nb20": [1.47, 5.82, 3.43], "Nb21": [4.78, 4.15, 8.22], "Nb22": [3.64, 6.84, 0.79], "Nb23": [1.7, 0.52, 11.79], "Nb24": [6.46, 5.13, 5.18], "Nb25": [0.69, 5.01, 11.75], "Nb26": [6.64, 7.96, 3.22], "Nb27": [9.17, 11.28, 8.78], "Nb28": [8.69, 2.43, 3.81], "Nb29": [9.97, 0.53, 5.99], "Nb30": [5.19, 1.92, 3.35], "O31": [2.79, 11.34, 1.15], "O32": [0.78, 3.27, 8.57], "O33": [10.88, 1.05, 7.68], "O34": [3.73, 1.15, 11.25], "O35": [7.71, 8.61, 1.93], "O36": [5.5, 10.5, 0.78], "O37": [5.22, 9.15, 3.36], "O38": [7.05, 2.05, 2.93], "O39": [9.3, 6.78, 8.54], "O40": [10.98, 8.51, 11.62], "O41": [3.54, 8.6, 1.35], "O42": [7.61, 10.67, 9.28], "O43": [3.34, 0.56, 8.66], "O44": [4.88, 2.85, 1.57], "O45": [8.71, 8.02, 10.79], "O46": [10.67, 11.26, 4.52], "O47": [3.74, 8.68, 8.97], "O48": [4.46, 7.05, 11.06], "O49": [5.46, 6.65, 2.04], "O50": [0.68, 8.82, 5.71], "O51": [0.25, 0.19, 0.81], "O52": [9.5, 3.63, 2.65], "O53": [5.95, 8.1, 7.56], "O54": [1.2, 4.05, 4.24], "O55": [2.27, 4.12, 11.06], "O56": [5.87, 1.33, 8.02], "O57": [7.53, 4.72, 1.22], "O58": [9.52, 0.96, 10.0], "O59": [4.6, 4.92, 0.31], "O60": [10.79, 3.33, 11.17], "O61": [5.64, 4.2, 3.63], "O62": [5.65, 6.83, 4.95], "O63": [2.4, 6.55, 4.9], "O64": [10.42, 2.09, 4.99], "O65": [6.57, 4.01, 8.55], "O66": [7.74, 6.12, 3.52], "O67": [3.76, 8.74, 5.72], "O68": [7.66, 5.62, 6.64], "O69": [9.22, 3.83, 8.86], "O70": [1.75, 1.43, 6.16], "O71": [8.4, 0.6, 7.42], "O72": [2.17, 2.29, 0.83], "O73": [9.35, 0.8, 2.59], "O74": [4.86, 10.95, 9.82], "O75": [3.19, 3.01, 7.8], "O76": [5.92, 10.69, 6.22], "O77": [4.64, 3.03, 10.05], "O78": [1.69, 10.52, 7.75], "O79": [6.51, 0.75, 10.94], "O80": [1.98, 6.66, 0.03], "O81": [2.07, 10.57, 10.63], "O82": [9.48, 6.91, 1.29], "O83": [2.92, 5.59, 2.27], "O84": [1.12, 1.07, 3.18], "O85": [2.67, 10.02, 3.59], "O86": [4.35, 5.82, 8.65], "O87": [4.84, 0.18, 3.02], "O88": [6.87, 6.36, 9.53], "O89": [1.31, 7.75, 3.05], "O90": [8.31, 10.37, 0.1], "O91": [0.3, 5.17, 1.65], "O92": [8.21, 0.77, 5.09], "O93": [1.15, 1.26, 10.05], "O94": [5.22, 4.37, 6.32], "O95": [7.29, 8.69, 4.86], "O96": [10.28, 9.82, 2.03], "O97": [6.2, 8.87, 10.42], "O98": [3.42, 2.43, 4.03], "O99": [10.58, 6.01, 3.82], "O100": [10.81, 5.98, 10.52], "O101": [10.35, 9.77, 9.21], "O102": [9.87, 10.46, 6.92], "O103": [5.71, 1.64, 5.25], "O104": [7.9, 3.68, 4.92], "O105": [0.57, 7.92, 8.5], "Li106": [7.88, 11.02, 3.41]}}, "gap_in_hse06_ev": 4.3, "gap_in_r2scan_ev": 3.21, "levels": [{"charges": "+1/0", "above_valence_edge_in_hse06_ev": 3.94, "below_conduction_edge_in_hse06_ev": 0.36, "above_valence_edge_in_r2scan_ev": 3.13, "notes_on_hse06": ["Here a carrier lies mainly on the film's atoms beyond the defect's first neighbours at charge 0, in a trap that the film has anyway or that the defect made."]}], "states_in_hse06": [{"charge": "+1", "unpaired_electrons": 0, "lowest_of_the_charges_tried_at_fermi_levels": "below 3.94 eV", "formation_energy_in_r2scan_ev": -5.24, "correction_included_in_hse06_ev": 0.11, "bonds_of_the_added_Li": "O at 2.01, O at 2.04, O at 2.07, O at 2.33 Å", "other_minima": [{"uncorrected_energy_over_this_in_hse06_ev": 0.1, "unpaired_electrons": 0}], "unpaired_electrons_tried_in_either_method": [0], "starts": {"HSE06": 2, "r²SCAN": 7}, "largest_force_ev_per_angstrom": 0.021, "relaxed_positions_of_atoms_that_moved_over_0.15_angstrom": {"Li106": [9.36, 12.31, 0.1]}}, {"charge": "0", "unpaired_electrons": 1, "carriers": "some trapped elsewhere in the film", "lowest_of_the_charges_tried_at_fermi_levels": "above 3.94 eV", "formation_energy_in_r2scan_ev": -2.11, "bonds_of_the_added_Li": "O at 2.00, O at 2.03, O at 2.07, O at 2.32 Å", "atoms_with_most_spin": [{"atom": "Nb30", "spin": 0.54, "from_the_added_atom_angstrom": 5.5, "bonds": "O at 1.80, O at 1.98, O at 2.00, O at 2.00, O at 2.09, O at 2.38 Å"}, {"atom": "Nb3", "spin": 0.11, "from_the_added_atom_angstrom": 6.3, "bonds": "O at 1.80, O at 1.83, O at 1.93, O at 2.03, O at 2.08 Å"}, {"atom": "Nb14", "spin": 0.1, "from_the_added_atom_angstrom": 5.6, "bonds": "O at 1.80, O at 1.85, O at 1.85, O at 1.93, O at 2.40 Å"}], "other_minima": [{"uncorrected_energy_over_this_in_hse06_ev": 0.16, "unpaired_electrons": 1}], "unpaired_electrons_tried_in_either_method": [1], "starts": {"HSE06": 3, "r²SCAN": 22}, "largest_force_ev_per_angstrom": 0.024, "relaxed_positions_of_atoms_that_moved_over_0.15_angstrom": {"Li106": [9.37, 12.29, 0.09]}}], "notes_on_the_results": {"warnings": ["A later check found that this learned potential's quench tends to leave Nb₂O₅ too open. We haven't tested how that affects the defects."]}}